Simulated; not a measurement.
{"formula": "Zn(C2NF3)2(AsF6)2", "space_group": "P2_1/c", "property": "lattice thermal conductivity", "of": {"temperature_K": 300}, "method": {"name": "the phonons' Boltzmann equation with three-phonon, four-phonon and isotope scattering, and wave-like tunnelling between branches, on forces from r²SCAN+rVV10", "program": "The DFT code, phono3py 4.13 and FourPhonon 1.3, with our own scripts for the force constants", "known_error": "In our tests near 300 K, some in PBEsol, crystals that were too anharmonic for this method or had imaginary modes came out at 0.3 to 4 times the measured value."}, "notes": ["The crystal is taken as perfectly ordered, and any mixing of its elements on one kind of site, as in a solid solution, would usually lower the conductivity, and greatly if their masses differ widely.", "An element's sites are numbered in the order in which the structure lists them.", "Wavevectors q are in the reciprocal axes of the conventional cell.", "The remaining notes are on the crystal's structure and ground state.", "The gap of a halide in r²SCAN+rVV10 is typically 25 to 35% too narrow, by our tests."], "caution": "Some of these results are doubtful; see the notes after them.", "values": {"conductivity_W_per_m_K": null}, "structure": {"cell": {"a": 10.945, "b": 6.428, "c": 10.304, "beta": 103.04}, "sites": [["Zn", "2a", 0, 0, 0], ["C", "4e", 0.2604, 0.2073, 0.0823], ["C", "4e", 0.3954, 0.2395, 0.6378], ["As", "4e", 0.1912, 0.7544, 0.2989], ["N", "4e", 0.1594, 0.1581, 0.0385], ["F", "4e", 0.0546, 0.688, 0.3583], ["F", "4e", 0.0869, 0.7227, 0.6384], ["F", "4e", 0.1628, 0.4887, 0.8278], ["F", "4e", 0.2065, 0.4951, 0.263], ["F", "4e", 0.2823, 0.7233, 0.4562], ["F", "4e", 0.3165, 0.6786, 0.7326], ["F", "4e", 0.4189, 0.0513, 0.5976], ["F", "4e", 0.4193, 0.2461, 0.7695], ["F", "4e", 0.4655, 0.1217, 0.093]], "relaxed_in": "r²SCAN+rVV10", "starting_structure": "a calculated one from the Materials Cloud three-dimensional crystals database, as copied in the data set Massive Atomic Diversity"}, "ground_state": {"method": "r²SCAN+rVV10", "program": "dft", "energy_above_hull_meV_per_atom": 150, "magnetic_order": "none"}, "notes_on_the_results": {"notes": ["The conductivity isn't settled, since at 300 K the calculated widths of its phonons are on average 46.4% of their frequencies, counting none as over 100%, and we trust this perturbation theory only up to 8%. Without four-phonon scattering, whose calculated rates are unsure once they are so high, the mean width would be 13.0%. The fitted force constants give no imaginary phonon.", "Much of the heat would pass by tunnelling between modes, which this method overestimates in a crystal of weakly bound layers, chains or molecules. The solution itself came to 2.16 W/(m K), as a mean over directions. That and the figures below may be far off, and count as no values. In our tests, crystals that were too anharmonic mostly came out at 0.4 to 0.9 times their measured conductivities, but CuI at 4 times. The force constants were fitted to the forces in 70 randomly displaced supercells, with Born charges found by perturbation theory with r²SCAN.", "By direction, the solution came to 2.15 W/(m K) along a, 2.11 along b and 2.17 along c, and its principal values are 2.07, 2.11 and 2.30. The lowest lies 35° from a. The lowest isn't settled, since much of it is tunnelling between modes, which this method overestimates across weakly bound layers or chains.", "The heat capacity is 2.25 MJ/(m³ K). In displacements as large as classical thermal motion's, the cubic forces are 13% of the harmonic ones. The strongest bonds set that figure, which says little of a loosely held atom. Over all the modes, most of which carry little heat, the phonons' widths are on average 46.4% of their frequencies, and would be 13.0% without four-phonon scattering. Four-phonon collisions make 54% of the scattering of those that carry the heat.", "Half of the heat is carried by phonons below 371 cm⁻¹, and nine tenths below 690, in a spectrum that reaches 2409 and whose widest gap runs from 1231 to 2408. Half is carried by free paths of over 0.22 nm, in modes that hold 5.2% of the heat capacity. Half is carried by phonons that are faster than 0.66 km/s, and half by those that live longer than 0.31 ps. These medians follow whichever modes still carry the heat, so more scattering can raise them.", "By frequency, in steps of 100 cm⁻¹ from zero, the shares of the heat are 20, 19, 4, 30, 2, 13, 6 and 6%, with 1% above 800. By branch, counted from the lowest at each wavevector, the first 6 carry 7, 6, 1, 0, 0 and 0%, and the other 156 together 86%.", "These are the 8 modes with the largest shares of the heat on this mesh of 63 wavevectors, each with its number of equivalent wavevectors, its frequency, speed and lifetime, and their joint share: branch 2 at q = (0, 1/7, 0), ×2, 16 cm⁻¹, 1.9 km/s, 0.98 ps, 4.3%; branch 1 at q = (0, 1/7, 1/3), ×4, 12 cm⁻¹, 2.2 km/s, 0.19 ps, 2.9%; branch 1 at q = (1/3, 0, 0), ×2, 9 cm⁻¹, 1.2 km/s, 0.44 ps, 1.2%; branch 1 at q = (0, 1/7, 0), ×2, 13 cm⁻¹, 1.7 km/s, 0.34 ps, 1.1%; branch 90 at q = (0, 0, 1/3), ×2, 382 cm⁻¹, 1.1 km/s, 0.87 ps, 0.9%; branch 88 at q = (1/3, 2/7, −1/3), ×4, 373 cm⁻¹, 0.64 km/s, 1.3 ps, 0.8%; branch 87 at q = (1/3, 1/7, −1/3), ×4, 371 cm⁻¹, 0.67 km/s, 1.1 ps, 0.8%; branch 89 at q = (1/3, 0, 1/3), ×2, 377 cm⁻¹, 0.88 km/s, 1.2 ps, 0.8%. The modes nearest Γ also stand for the longer waves that the mesh misses, so their shares, and those of the lowest frequencies, depend on the mesh. The four-phonon rates are sampled at random, so the lifetime and share of a mode that is scattered mostly that way can be far off.", "It would be 4% higher without four-phonon scattering, the same with one isotope of each element, and the same by relaxation times. Tunnelling between modes gives 99% of it, or 2.1 W/(m K), which is left out of the shares of the heat above. In grains of 100 nm, whose walls scatter every phonon, it is 2.16 W/(m K), or 100% as much. That includes 2.1 W/(m K) of tunnelling, which was calculated again with the walls' scattering added to the modes' widths. Of the heat in those grains, tunnelling aside, half is carried below 371 cm⁻¹ and nine tenths below 690, and the lowest three branches carry 13%. Tunnelling isn't calculated again for the mean values without four-phonon scattering and with one isotope of each element, but is held at 2.1 W/(m K).", "By the fitted force constants, the lowest optical mode at Γ is 27 cm⁻¹, with 94% of its kinetic energy on F (53% on F7 and 21% on F8); and the lowest mode of the waves that double the cell, at q = (1/2, 0, 0), is 12 cm⁻¹, moving the atoms mostly along c, with 46% of its kinetic energy on F, 29% on As and 17% on Zn. Under 40 cm⁻¹ the fit can be off by tens of cm⁻¹, and can hide a weak instability. A mode can be low because its atoms are heavy, so these shares needn't show which atom is held most loosely.", "At 300 K its phonons are strongly damped. Heat then also shifts their frequencies, which is left out, and can change the value by a third or more. The widths and the four-phonon share may be too high, and the conductivity too low, since the crystal has stiff bonds, with phonons up to 2409 cm⁻¹, and where such bonds swing, as in a molecular ion, this method can overstate four-phonon scattering.", "In its harmonic spectrum, by frozen waves, a mode at Γ or on the zone's boundary is too soft, beside the calculation's noise, to be sure of its frequency or that it's real."]}, "run_times": {"this_property": ["Drawing of randomly displaced supercells: 6 s on 4 vCPUs (AMD EPYC).", "r²SCAN+rVV10 single point, 74 runs: from 10 s (162 atoms, 2 k-points) to 1.8 min (270 atoms, 4 k-points) on 16 vCPUs, summing to 46 min.", "r²SCAN DFPT permittivity and Born charges with their ground state (54 atoms, 18 k-points, further k-points of its own for the field's response): 46 s on 16 vCPUs (Intel Xeon).", "phono3py and FourPhonon, phonon Boltzmann transport with three-phonon scattering and randomly sampled four-phonon processes, after a fit of force constants to given forces (54 atoms, 63 three-phonon q-points): 27 min on 16 vCPUs (AMD EPYC).", "Together these used 19 vCPU-hours."]}}